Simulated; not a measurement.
{"formula": "Ba2SnS4", "space_group": "P2_1/m", "property": "band gap", "method": {"name": "HSE06, without phonons or spin–orbit coupling, but for the values that name the coupling", "program": "dft", "known_error": "In our tests on 150 semiconductors to which it gave 1 to 4 eV, HSE06 missed the measured gap by 0.3 eV on average, and was up to about 1 eV too narrow in ionic ones."}, "notes": ["The change that spin–orbit coupling makes to the gap is from HSE06 made self-consistent with it."], "caution": "The crystal's structure or ground state is in some doubt; see the notes after the results.", "structure": {"cell": {"a": 7.099, "b": 6.939, "c": 8.787, "beta": 108.69}, "sites": [["Ba", "2e", 0.2174, 0.25, 0.0524], ["Ba", "2e", 0.2713, 0.25, 0.5684], ["Sn", "2e", 0.7742, 0.25, 0.2026], ["S", "2e", 0.5764, 0.25, 0.3761], ["S", "2e", 0.5958, 0.25, 0.9215], ["S", "4f", -0.0031, 0.0119, 0.7351]], "relaxed_in": "r²SCAN+rVV10", "starting_structure": "a calculated one from the Alexandria database"}, "values": {"band_gap_eV": 3.17, "gap_type": "direct", "valence_top_at": "Γ", "conduction_bottom_at": "Γ", "least_direct_gap_eV": 3.17, "band_gap_with_spin_orbit_eV": 3.16, "least_direct_gap_with_spin_orbit_eV": 3.16}, "ground_state": {"method": "r²SCAN+rVV10", "program": "dft", "energy_above_hull_meV_per_atom": 8, "band_gap_eV": 2.55, "band_gap_with_spin_orbit_eV": 2.54, "magnetic_order": "none"}, "notes_on_the_results": {"notes": ["The remaining notes are on the crystal's structure and ground state.", "The crystal lies 8 meV per atom above another structure of this formula, one from the Materials Project in space group P2_1/c."]}, "run_times": {"this_property": ["HSE06 single point with band energies (14 atoms, 24 k-points, bands at 2 k-points): 22 s on 16 vCPUs (AMD EPYC).", "HSE06 single point (14 atoms, 12 k-points): 9 s on 16 vCPUs (AMD EPYC).", "HSE06+SOC single point (14 atoms, 12 k-points): 61 s on 16 vCPUs (AMD EPYC).", "Together these used 25 vCPU-minutes."]}}